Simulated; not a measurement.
{"formula": "SrAuBi", "space_group": "P6_3/mmc", "property": "Bader charges", "method": {"name": "r²SCAN+rVV10, with Bader's analysis of the density", "program": "our DFT code", "known_error": "In our tests on over 100 crystals, our DFT code's and VASP's mean charges of an element differed by 0.01 e in the median, and by about 0.3 e at most, in perchlorates, where our DFT code's match a calculation with all the electrons."}, "notes": ["A Bader charge is not an oxidation state: in a salt it's usually smaller, and in an alloy it also counts how the atoms share the space.", "Our own script averages the atoms' charges, and gives any maximum of the density on a bond between two like atoms of a non-metal or metalloid to those atoms.", "Electrons between the atoms, as in an electride, count as an atom's unless the density has a maximum there.", "The values leave out spin–orbit coupling."], "caution": "The crystal's structure or ground state is in some doubt; see the notes after the results.", "values": {"mean_charges_e": {"Sr": 1.45, "Au": -0.89, "Bi": -0.56}, "mean_basin_volumes_Å3": {"Sr": 20.3, "Au": 31.3, "Bi": 36.3}}, "structure": {"cell": {"a": 4.83, "c": 8.7}, "sites": [["Sr", "2a", 0, 0, 0], ["Au", "2c", "1/3", "2/3", 0.25], ["Bi", "2d", "1/3", "2/3", 0.75]], "relaxed_in": "r²SCAN+rVV10", "starting_structure": "a calculated one from the Open Quantum Materials Database"}, "ground_state": {"method": "r²SCAN+rVV10", "program": "our DFT code", "energy_above_hull_meV_per_atom": 0, "magnetic_order": "none"}, "notes_on_the_results": {"notes": ["The remaining notes are on the crystal's structure and ground state.", "Learned potentials relaxed some other structures of this formula and put them higher, and DFT didn't calculate them, so one may still be lower."]}, "run_times": {"this_property": ["Our DFT code, r²SCAN+rVV10 single point with Bader charges (6 atoms, 600 k-points): 13 s on 4 vCPUs (AMD EPYC)."]}}